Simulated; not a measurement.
{"series": "On β-ZrF₄(100), BCl₃ hands one Cl after another to one Zr atom", "what_changes": "the number that the atom has already", "about": "These values are gathered from the members' own records, and the series may have further members that aren't given here. A pair of members is compared in the methods that have both. The methods disagree on it if two put it in opposite orders, each by more than any stated margin, and it's otherwise too close to tell if one is within that margin. Signs are counted likewise. A percentage is null where the mean size is within the margin. Agreement between methods doesn't show that they're right.", "quantities": [{"quantity": "the largest rise on the whole way from the reactants to the products, any desorption included, in eV", "methods_and_checks": ["A model of a step in thermal atomic layer etching. Materials and reagents are varied systematically, so this pair needn't be a known or workable etch. A star marks what is bound to the surface. Each gas is the one written molecule, though some would condense or form dimers, as those of Al and Ga do strongly. Plane-wave PAW DFT on slabs in the DFT code, with no zero-point terms. A learned potential proposed the structures, r²SCAN+rVV10 converged them, and any other method is a single point on those. This sort missed our check against the temperatures at which chlorosilanes begin to exchange Cl for F on fluoride powders, which tests only an order. Over 14 cases, the path's highest point over the free reagent in r²SCAN+rVV10 put 16 of 22 like pairs (73%) in the measured order, where the mark was 75% and chance gives 50%. No other reagent or sort of surface was tested. Si(CH₃)₄, which doesn't react, lay above SiCl₄ on 5 of the 5 fluorides that have both values, where the mark was 5 of 6. No single step's measured barrier was found. RPBE has no dispersion term, so can put a state that dispersion binds, as it does a large adsorbed molecule, far too high. The methods' agreement is therefore also counted without it. A search with twice the effort and another seed led DFT to a highest saddle or a product over 0.1 eV lower in 8 of 28 repeated cases (by up to 1.19 eV), and to another sort of outcome in 3. On bare oxides alone, it found a lower one in 4 of 7. "]}, {"quantity": "the saddle's energy from the gas, in eV", "methods_and_checks": ["A model of a step in thermal atomic layer etching. Materials and reagents are varied systematically, so this pair needn't be a known or workable etch. A star marks what is bound to the surface. Each gas is the one written molecule, though some would condense or form dimers, as those of Al and Ga do strongly. Plane-wave PAW DFT on slabs in the DFT code, with no zero-point terms. A learned potential proposed the structures, r²SCAN+rVV10 converged them, and any other method is a single point on those. This sort missed our check against the temperatures at which chlorosilanes begin to exchange Cl for F on fluoride powders, which tests only an order. Over 14 cases, the path's highest point over the free reagent in r²SCAN+rVV10 put 16 of 22 like pairs (73%) in the measured order, where the mark was 75% and chance gives 50%. No other reagent or sort of surface was tested. Si(CH₃)₄, which doesn't react, lay above SiCl₄ on 5 of the 5 fluorides that have both values, where the mark was 5 of 6. No single step's measured barrier was found. RPBE has no dispersion term, so can put a state that dispersion binds, as it does a large adsorbed molecule, far too high. The methods' agreement is therefore also counted without it. A search with twice the effort and another seed led DFT to a highest saddle or a product over 0.1 eV lower in 8 of 28 repeated cases (by up to 1.19 eV), and to another sort of outcome in 3. On bare oxides alone, it found a lower one in 4 of 7. "]}, {"quantity": "the adsorption energy, in eV", "methods_and_checks": ["A model of a step in thermal atomic layer etching. Materials and reagents are varied systematically, so this pair needn't be a known or workable etch. A star marks what is bound to the surface. Each gas is the one written molecule, though some would condense or form dimers, as those of Al and Ga do strongly. Plane-wave PAW DFT on slabs in the DFT code, with no zero-point terms. A learned potential proposed the structures, r²SCAN+rVV10 converged them, and any other method is a single point on those. This sort missed our check against the temperatures at which chlorosilanes begin to exchange Cl for F on fluoride powders, which tests only an order. Over 14 cases, the path's highest point over the free reagent in r²SCAN+rVV10 put 16 of 22 like pairs (73%) in the measured order, where the mark was 75% and chance gives 50%. No other reagent or sort of surface was tested. Si(CH₃)₄, which doesn't react, lay above SiCl₄ on 5 of the 5 fluorides that have both values, where the mark was 5 of 6. No single step's measured barrier was found. RPBE has no dispersion term, so can put a state that dispersion binds, as it does a large adsorbed molecule, far too high. The methods' agreement is therefore also counted without it. A search with twice the effort and another seed led DFT to a highest saddle or a product over 0.1 eV lower in 8 of 28 repeated cases (by up to 1.19 eV), and to another sort of outcome in 3. On bare oxides alone, it found a lower one in 4 of 7. "], "members": [{"member": "0", "note": "F* + BCl₃ → Cl* + BFCl₂. The gas is bound as an adduct, by its B to the surface's F. Its own record lists a doubt.", "r²SCAN+rVV10": -0.55, "HSE06-D3(BJ)": -0.36, "rev-vdW-DF2": -0.21, "RPBE": 0.93, "ωB97M-V": -0.49}, {"member": "1", "note": "F* + BCl₃ → Cl* + BFCl₂. The gas is bound as an adduct, by its B to the surface's F. Its own record lists a doubt.", "r²SCAN+rVV10": -0.6, "HSE06-D3(BJ)": -0.54, "rev-vdW-DF2": -0.3, "RPBE": 0.85, "ωB97M-V": -0.61}, {"member": "2", "note": "F* + BCl₃ → Cl* + BFCl₂. The forms with several ligands are from one search alone. Its starting surface may be metastable. Its own record lists a doubt.", "r²SCAN+rVV10": -0.53, "HSE06-D3(BJ)": -0.48, "rev-vdW-DF2": -0.35, "RPBE": 0.51, "ωB97M-V": -0.55}], "agreement": {"margin": 0.03, "all methods but RPBE": {"on_each_member's_sign": {"agree": 3, "disagree": 0}, "on_each_pair's_order": {"agree": 1, "disagree": 1, "too_close_to_tell": 1}}, "all methods": {"on_each_member's_sign": {"agree": 0, "disagree": 3}, "on_each_pair's_order": {"agree": 1, "disagree": 1, "too_close_to_tell": 1}}, "HSE06-D3(BJ) against r²SCAN+rVV10": {"on_each_member's_sign": {"agree": 3, "disagree": 0}, "on_each_pair's_order": {"agree": 2, "disagree": 0, "too_close_to_tell": 1}, "mean_difference": 0.1, "mean_absolute_difference_as_percent_of_the_mean_size": 17.9, "mean_absolute_difference_in_changes_between_members_as_percent_of_their_mean_size": 200.0}, "rev-vdW-DF2 against r²SCAN+rVV10": {"on_each_member's_sign": {"agree": 3, "disagree": 0}, "on_each_pair's_order": {"agree": 1, "disagree": 1, "too_close_to_tell": 1}, "mean_difference": 0.273, "mean_absolute_difference_as_percent_of_the_mean_size": 48.8, "mean_absolute_difference_in_changes_between_members_as_percent_of_their_mean_size": 228.6}, "ωB97M-V against r²SCAN+rVV10": {"on_each_member's_sign": {"agree": 3, "disagree": 0}, "on_each_pair's_order": {"agree": 2, "disagree": 0, "too_close_to_tell": 1}, "mean_difference": 0.01, "mean_absolute_difference_as_percent_of_the_mean_size": 5.4, "mean_absolute_difference_in_changes_between_members_as_percent_of_their_mean_size": 114.3}, "RPBE against r²SCAN+rVV10": {"on_each_member's_sign": {"agree": 0, "disagree": 3}, "on_each_pair's_order": {"agree": 1, "disagree": 1, "too_close_to_tell": 1}, "mean_difference": 1.32, "mean_absolute_difference_as_percent_of_the_mean_size": 236.3, "mean_absolute_difference_in_changes_between_members_as_percent_of_their_mean_size": 628.6}}}, {"quantity": "the reaction energy, in eV", "methods_and_checks": ["A model of a step in thermal atomic layer etching. Materials and reagents are varied systematically, so this pair needn't be a known or workable etch. A star marks what is bound to the surface. Each gas is the one written molecule, though some would condense or form dimers, as those of Al and Ga do strongly. Plane-wave PAW DFT on slabs in the DFT code, with no zero-point terms. A learned potential proposed the structures, r²SCAN+rVV10 converged them, and any other method is a single point on those. This sort missed our check against the temperatures at which chlorosilanes begin to exchange Cl for F on fluoride powders, which tests only an order. Over 14 cases, the path's highest point over the free reagent in r²SCAN+rVV10 put 16 of 22 like pairs (73%) in the measured order, where the mark was 75% and chance gives 50%. No other reagent or sort of surface was tested. Si(CH₃)₄, which doesn't react, lay above SiCl₄ on 5 of the 5 fluorides that have both values, where the mark was 5 of 6. No single step's measured barrier was found. RPBE has no dispersion term, so can put a state that dispersion binds, as it does a large adsorbed molecule, far too high. The methods' agreement is therefore also counted without it. A search with twice the effort and another seed led DFT to a highest saddle or a product over 0.1 eV lower in 8 of 28 repeated cases (by up to 1.19 eV), and to another sort of outcome in 3. On bare oxides alone, it found a lower one in 4 of 7. "], "members": [{"member": "0", "note": "F* + BCl₃ → Cl* + BFCl₂. Its own record lists a doubt.", "r²SCAN+rVV10": -0.35, "HSE06-D3(BJ)": -0.36, "rev-vdW-DF2": -0.28, "RPBE": -0.15, "ωB97M-V": -0.34}, {"member": "1", "note": "F* + BCl₃ → Cl* + BFCl₂. The surface after is in the lowest form that was found with the ligand on that atom, and not the path's own. Its own record lists a doubt.", "r²SCAN+rVV10": -0.27, "rev-vdW-DF2": -0.17, "RPBE": 0.07, "HSE06-D3(BJ)": -0.29, "ωB97M-V": -0.3}, {"member": "2", "note": "F* + BCl₃ → Cl* + BFCl₂. The forms with several ligands are from one search alone. Its starting surface may be metastable. Other bonds changed too, so its value isn't this step's."}], "agreement": {"margin": 0.03, "all methods but RPBE": {"on_each_member's_sign": {"agree": 2, "disagree": 0}, "on_each_pair's_order": {"agree": 1, "disagree": 0}}, "all methods": {"on_each_member's_sign": {"agree": 1, "disagree": 1}, "on_each_pair's_order": {"agree": 1, "disagree": 0}}, "HSE06-D3(BJ) against r²SCAN+rVV10": {"on_each_member's_sign": {"agree": 2, "disagree": 0}, "on_each_pair's_order": {"agree": 1, "disagree": 0}, "mean_difference": -0.015, "mean_absolute_difference_as_percent_of_the_mean_size": 4.8, "mean_absolute_difference_in_changes_between_members_as_percent_of_their_mean_size": 12.5}, "rev-vdW-DF2 against r²SCAN+rVV10": {"on_each_member's_sign": {"agree": 2, "disagree": 0}, "on_each_pair's_order": {"agree": 1, "disagree": 0}, "mean_difference": 0.085, "mean_absolute_difference_as_percent_of_the_mean_size": 27.4, "mean_absolute_difference_in_changes_between_members_as_percent_of_their_mean_size": 37.5}, "ωB97M-V against r²SCAN+rVV10": {"on_each_member's_sign": {"agree": 2, "disagree": 0}, "on_each_pair's_order": {"agree": 1, "disagree": 0}, "mean_difference": -0.01, "mean_absolute_difference_as_percent_of_the_mean_size": 6.5, "mean_absolute_difference_in_changes_between_members_as_percent_of_their_mean_size": 50.0}, "RPBE against r²SCAN+rVV10": {"on_each_member's_sign": {"agree": 1, "disagree": 1}, "on_each_pair's_order": {"agree": 1, "disagree": 0}, "mean_difference": 0.27, "mean_absolute_difference_as_percent_of_the_mean_size": 87.1, "mean_absolute_difference_in_changes_between_members_as_percent_of_their_mean_size": 175.0}}}]}